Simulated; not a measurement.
{"formula": "CaBi2S4", "space_group": "Cmcm", "property": "electric field gradients and quadrupole couplings", "method": {"name": "r²SCAN+rVV10", "program": "dft", "known_error": "In our tests on 74 crystals, 83 quadrupole couplings of various elements lay typically 10% from the measured ones, and within 25% four times in five, though small ones can be far off."}, "notes": ["The gradients are for atoms at rest. Vzz is the tensor's principal value of largest size. A coupling is the size of eQVzz/h, for the isotope's tabulated quadrupole moment Q (Stone, IAEA, INDC(NDS)-0833, 2021, and for Bi arXiv:2503.19488). A site's number counts its element's sites in the structure's order. The gradients are calculated with harder PAW data than usual, which can change the gradients at elements other than Bi by about a tenth.", "Spin–orbit coupling is left out, which can move the gradients at and beside Bi. In our tests it moved some heavy elements' by next to nothing, and Bi's in Bi₂Se₃ by over half.", "The remaining notes are on the crystal's structure and ground state.", "Without spin–orbit coupling, the gap in r²SCAN+rVV10 of a compound of Pb, Bi or Po can be far wider than the real one, as it is in PbTe and Bi₂Te₃.", "With spin–orbit coupling a gap in r²SCAN+rVV10 is usually too narrow, so it needn't be nearer the real one than the gap without."], "caution": "Some of these results are doubtful; see the notes after them.", "structure": {"cell": {"a": 3.94, "b": 13.119, "c": 13.495}, "sites": [["Ca", "4c", 0, 0.1151, 0.25], ["Bi", "8f", 0, 0.366, 0.0739], ["S", "4a", 0, 0, 0], ["S", "4c", 0, 0.4659, 0.25], ["S", "8f", 0, 0.2766, 0.6217]], "relaxed_in": "r²SCAN+rVV10", "starting_structure": "a calculated one from the Alexandria database"}, "values": {"sites": {"Ca": {"Vzz_1e21_V_per_m2": 2.77, "asymmetry": 0.52, "isotope": "43Ca", "quadrupole_coupling_size_MHz": 2.73, "highest_NQR_line_MHz": 0.568}, "Bi": {"Vzz_1e21_V_per_m2": -10.2, "asymmetry": 0.23, "Vzz_axis": "towards a neighbouring S", "isotope": "209Bi", "quadrupole_coupling_size_MHz": 104, "highest_NQR_line_MHz": 17.2}, "S1": {"Vzz_1e21_V_per_m2": -10.6, "asymmetry": 0.12, "isotope": "33S", "quadrupole_coupling_size_MHz": 17.8, "highest_NQR_line_MHz": 8.91}, "S2": {"Vzz_1e21_V_per_m2": -7.67, "asymmetry": 0.95, "isotope": "33S", "quadrupole_coupling_size_MHz": 12.9, "highest_NQR_line_MHz": 7.34}, "S3": {"Vzz_1e21_V_per_m2": -3.78, "asymmetry": 0.05, "isotope": "33S", "quadrupole_coupling_size_MHz": 6.35, "highest_NQR_line_MHz": 3.17}}}, "ground_state": {"method": "r²SCAN+rVV10", "program": "dft", "energy_above_hull_meV_per_atom": 49, "magnetic_order": "none"}, "notes_on_the_results": {"notes": ["By Löwdin's projections, Bi's p orbital along the axis of Vzz holds 0.73 electrons, and the two across it 0.70 each on average. These counts move charge from anions to cations, so they compare only between sites with like neighbours, and to about 0.03 electron. In our tests an imbalance of under 0.2 electron followed the gradient poorly.", "Where the asymmetry is near 1, Vzz's sign and axis say little."]}, "run_times": {"this_property": ["r²SCAN+rVV10 single point with electric field gradients (14 atoms, 180 k-points, 800 eV cutoff): 24 s on 16 vCPUs (AMD EPYC).", "r²SCAN+rVV10 single point (14 atoms, 180 k-points): 13 s on 16 vCPUs (AMD EPYC).", "Together these used 9.9 vCPU-minutes."]}}